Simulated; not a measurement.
{"material": "amorphous SiO₂/largely crystalline HfO₂ with an oxide layer of 75% Ca and 25% W", "family": "dipole layers between amorphous silica and largely crystalline hafnia", "design": {"dopant": "W", "codopant": "Ca", "share": 75}, "added_cations_1e14_per_cm2": {"Ca": 5.44, "W": 1.81}, "method": "Learned potentials made this structure. NEP89 quenched the two films, and PET-MAD relaxed them, and then, with every mass set to 25 u, melted the middle of the stack at 5000 K, held it at 3200 K for 4.5 ps, cooled it to 1400 K in 9 ps and then to 100 K, and relaxed it. r²SCAN at 500 eV (PAW, Γ point, dipole correction) then relaxed it for up to 12 steps, towards 0.12 eV/Å. Atoms tagged 0 stayed where the potentials put them, and those tagged 2 moved as one body. The undoped stacks' and crystalline oxides' values were calculated beforehand in the DFT code, with the same PAW files. A threshold shift is the vacuum step of a blank, which is the same stack with a layer of HfO₂, less this stack's.", "check_against_measurements": "This method missed its check: for six elements, differences between mean shifts were 0.32 V off, where 0.25 was allowed and predicting no change gives 0.44. That supports a large change's direction, and not its size. The other quantities are unchecked. No measured shift was compared for Ca. No measured shift was compared for W.", "limits": "There is no silicon channel, gate metal or fixed charge, and the layer was put at the interface by hand. The potentials have no explicit long-range electrostatics. PET-MAD's energies favour large dipoles more than r²SCAN's do, so it probably exaggerates differences between layers. The slab's free faces can set its gap. The melt's height is fixed by an assumed volume for each oxide, which the added thickness mostly repeats.", "note": "This is one small glass. Its step scatters from glass to glass by 0.6 to 1.2 V, depending on the layer, so only the mean of many is a prediction. A state's shares are as the DFT code divides it among the atoms, and another division would give other shares.", "zero_of_the_shifts": "The blank only adds HfO₂ to HfO₂, which should shift nothing, yet its vacuum step lies 0.26 ± 0.05 V from that of the stack with no layer, for an unknown cause. So the zero of these shifts is unsure by about that much, and those from the blank were mostly more negative than the measured ones.", "threshold_shift_of_all_cells_V": {"mean": -0.67, "standard_error": 0.084, "cells": 128, "mean_from_the_stack_with_no_layer": -0.406}, "r2SCAN": {"vacuum_step_hafnia_less_silica_eV": -1.163, "slab_gap_eV": 3.321, "highest_filled_state_shares": {"Si": 0.02, "O": 0.95, "Hf": 0.02, "Ca": 0.01, "W": 0.0}, "lowest_empty_state_shares": {"Si": 0.01, "O": 0.4, "Hf": 0.03, "Ca": 0.0, "W": 0.55}, "threshold_shift_V": -0.632, "largest_force_left_eV_per_angstrom": 0.099, "dopants": {"Ca": {"effective_coordination_number": 4.67, "oxygen_bond_angstrom": 2.346, "share_of_its_oxygens_on_Si": 0.36, "share_of_its_oxygens_on_Hf": 0.5}, "W": {"effective_coordination_number": 4.49, "oxygen_bond_angstrom": 1.826, "share_of_its_oxygens_on_Si": 0.4, "share_of_its_oxygens_on_Hf": 0.2}}, "Si_O_Si_bridges": 43, "oxygens_on_one_Si": 10, "O_O_bonds": 0}, "structure_from_the_learned_potentials": {"cell_angstrom": [10.5, 10.5, 29.0], "elements": "Si O O Si O O Si O O O O O O O O O O O Si Si O Si O O O O Si Si O O Si O O Si Si O Si O Si Si O O O O Si Si O O O O O O O Si Si O O O Si Si Si O O Si O O O Si O O O Si O O O O Hf O O O O Hf O O O O Hf O O O O O O Hf O Hf O O Hf O O O O Hf Hf Hf Hf Hf O Hf Hf Hf Hf O Hf Hf Hf O Hf O O O O Hf O Hf O O O O O O O O O O Hf O O Hf O Hf O O O O Ca Ca O O Ca O O Ca O W O O W Ca O O O Ca", "tags": "00100110100011011001000010011011101100100111100001101101110010010111010111121121111211222212122221221222112121112122112211122111221212221122211211111111111111111111", "positions_angstrom": [[9.808, 4.388, 6.019], [6.827, 3.411, 7.813], [0.35, 7.723, 11.412], [0.954, 9.727, 6.466], [6.502, 7.398, 5.47], [4.843, 6.452, 9.903], [2.97, 4.514, 9.175], [2.878, 5.903, 8.375], [8.616, 7.557, 9.801], [0.759, 0.532, 5.481], [5.803, 4.938, 6.022], [9.678, 7.114, 7.474], [6.729, 6.731, 13.853], [5.668, 1.652, 9.624], [9.866, 4.404, 7.634], [3.139, 8.364, 9.309], [0.236, 1.667, 11.599], [4.779, 7.23, 7.308], [6.358, 0.833, 6.454], [9.443, 1.806, 10.711], [8.28, 4.0, 5.625], [10.03, 7.358, 5.911], [0.396, 3.266, 5.526], [7.738, 0.859, 7.353], [8.777, 6.379, 12.093], [0.888, 8.255, 5.785], [6.811, 3.658, 6.216], [0.991, 8.736, 12.501], [4.655, 9.865, 10.734], [4.859, 0.7, 7.171], [10.439, 4.255, 9.118], [3.712, 7.566, 11.801], [7.576, 4.302, 12.884], [3.263, 0.778, 7.605], [5.82, 3.205, 9.098], [3.085, 4.848, 10.796], [3.914, 7.117, 8.651], [10.159, 9.804, 7.488], [7.02, 3.22, 11.832], [6.037, 6.415, 6.666], [4.265, 3.652, 8.632], [0.184, 8.555, 15.668], [6.431, 3.913, 10.447], [1.526, 3.759, 9.128], [4.176, 6.0, 11.386], [0.844, 1.93, 6.331], [7.196, 6.24, 7.824], [6.655, 10.052, 5.473], [10.175, 5.834, 5.344], [3.798, 1.626, 11.629], [10.369, 5.619, 10.0], [2.39, 1.992, 6.894], [2.106, 9.541, 11.598], [4.39, 0.924, 10.322], [7.415, 8.677, 5.868], [10.326, 9.594, 13.216], [9.516, 3.204, 9.866], [3.197, 0.925, 9.204], [9.21, 0.554, 8.0], [8.287, 7.394, 8.243], [9.678, 9.503, 14.722], [6.299, 2.237, 5.61], [8.869, 8.301, 5.223], [3.38, 8.861, 10.854], [10.222, 1.77, 7.531], [3.198, 6.646, 15.423], [8.08, 2.037, 11.575], [7.985, 5.802, 13.381], [7.6, 8.695, 7.51], [9.138, 0.606, 9.613], [2.43, 9.941, 7.134], [9.646, 6.812, 10.834], [5.857, 2.453, 12.641], [9.974, 3.023, 16.683], [6.325, 5.489, 20.003], [6.285, 9.023, 23.765], [6.304, 4.536, 18.153], [9.95, 7.884, 19.44], [2.787, 9.026, 23.767], [2.811, 3.574, 16.481], [9.761, 5.438, 20.144], [7.521, 6.978, 15.837], [7.944, 7.982, 17.676], [4.531, 6.62, 21.763], [8.222, 5.527, 18.035], [1.624, 7.734, 17.539], [4.53, 2.622, 23.339], [9.783, 6.584, 23.724], [1.033, 9.345, 21.954], [2.783, 3.771, 23.777], [4.414, 8.173, 18.115], [6.281, 1.329, 23.71], [4.518, 0.155, 18.1], [2.784, 10.46, 22.234], [1.026, 1.374, 21.754], [6.285, 10.46, 22.237], [4.529, 1.37, 21.754], [1.029, 5.076, 18.248], [9.784, 10.464, 22.24], [9.785, 9.028, 23.772], [7.674, 2.962, 18.342], [4.534, 9.343, 21.948], [8.034, 1.373, 21.758], [4.535, 7.876, 23.344], [0.963, 1.288, 19.663], [8.1, 1.341, 19.553], [1.031, 2.622, 23.344], [2.958, 4.192, 18.293], [6.278, 3.771, 23.767], [1.04, 6.654, 19.618], [8.165, 6.926, 19.56], [9.695, 4.119, 18.264], [8.036, 7.876, 23.344], [2.648, 7.984, 19.865], [6.282, 5.211, 22.243], [2.782, 5.212, 22.25], [4.508, 6.882, 19.661], [5.954, 8.322, 16.06], [1.034, 7.878, 23.349], [9.781, 1.332, 23.715], [9.937, 2.604, 19.559], [2.516, 2.558, 19.4], [2.782, 0.127, 20.107], [9.783, 5.214, 22.25], [8.037, 6.622, 21.762], [2.848, 9.383, 18.372], [9.723, 0.133, 20.054], [6.27, 0.618, 20.12], [8.034, 4.096, 21.957], [8.037, 9.345, 21.952], [2.83, 5.451, 20.141], [2.784, 6.583, 23.72], [4.451, 5.563, 18.127], [2.779, 1.329, 23.705], [1.032, 4.098, 21.962], [6.286, 6.581, 23.715], [6.206, 9.152, 17.849], [5.528, 1.984, 15.149], [4.529, 4.093, 21.952], [8.031, 2.625, 23.344], [9.781, 3.773, 23.776], [4.433, 1.441, 19.604], [4.917, 3.098, 18.647], [1.029, 6.625, 21.766], [2.98, 2.26, 14.013], [1.81, 8.069, 13.765], [4.881, 7.969, 14.018], [1.269, 1.896, 15.944], [4.631, 10.278, 13.673], [6.366, 8.051, 19.65], [4.392, 4.623, 15.051], [2.946, 9.415, 16.012], [8.308, 8.732, 14.911], [8.08, 1.839, 16.128], [7.768, 0.22, 17.892], [4.62, 1.532, 13.679], [4.603, 5.415, 12.789], [9.75, 0.451, 15.445], [2.013, 7.963, 15.702], [1.994, 2.808, 11.862], [8.832, 5.805, 14.759], [1.237, 0.247, 17.947], [6.314, 5.204, 16.269], [9.767, 9.4, 17.736]]}, "structure_after_r2SCAN": {"cell_angstrom": [10.5, 10.5, 29.0], "elements": "Si O O Si O O Si O O O O O O O O O O O Si Si O Si O O O O Si Si O O Si O O Si Si O Si O Si Si O O O O Si Si O O O O O O O Si Si O O O Si Si Si O O Si O O O Si O O O Si O O O O Hf O O O O Hf O O O O Hf O O O O O O Hf O Hf O O Hf O O O O Hf Hf Hf Hf Hf O Hf Hf Hf Hf O Hf Hf Hf O Hf O O O O Hf O Hf O O O O O O O O O O Hf O O Hf O Hf O O O O Ca Ca O O Ca O O Ca O W O O W Ca O O O Ca", "tags": "00100110100011011001000010011011101100100111100001101101110010010111010111121121111211222212122221221222112121112122112211122111221212221122211211111111111111111111", "positions_angstrom": [[9.808, 4.388, 6.019], [6.827, 3.411, 7.813], [0.409, 7.855, 11.133], [0.954, 9.727, 6.466], [6.502, 7.398, 5.47], [4.846, 6.488, 9.892], [2.974, 4.513, 9.166], [2.878, 5.903, 8.375], [8.584, 7.52, 9.802], [0.759, 0.532, 5.481], [5.803, 4.938, 6.022], [9.678, 7.114, 7.474], [6.831, 6.863, 13.592], [5.698, 1.665, 9.592], [9.866, 4.404, 7.634], [3.14, 8.399, 9.224], [0.196, 1.666, 11.603], [4.779, 7.23, 7.308], [6.358, 0.833, 6.454], [9.416, 1.816, 10.705], [8.28, 4.0, 5.625], [10.03, 7.358, 5.911], [0.396, 3.266, 5.526], [7.738, 0.859, 7.353], [9.035, 6.346, 12.074], [0.888, 8.255, 5.785], [6.811, 3.658, 6.216], [0.907, 8.918, 12.242], [4.657, 9.89, 10.688], [4.859, 0.7, 7.171], [10.461, 4.247, 9.103], [3.605, 7.631, 11.704], [7.653, 4.364, 12.814], [3.263, 0.778, 7.605], [5.825, 3.221, 9.09], [3.08, 4.88, 10.779], [3.914, 7.117, 8.651], [10.159, 9.804, 7.488], [7.024, 3.286, 11.804], [6.037, 6.415, 6.666], [4.265, 3.652, 8.632], [0.063, 8.764, 15.378], [6.433, 3.961, 10.414], [1.544, 3.728, 9.118], [4.127, 6.076, 11.345], [0.844, 1.93, 6.331], [7.196, 6.24, 7.824], [6.655, 10.052, 5.473], [10.175, 5.834, 5.344], [3.833, 1.714, 11.558], [10.453, 5.64, 9.919], [2.39, 1.992, 6.894], [2.072, 9.714, 11.399], [4.416, 0.952, 10.287], [7.415, 8.677, 5.868], [10.158, 9.697, 12.884], [9.53, 3.225, 9.876], [3.199, 0.949, 9.196], [9.21, 0.554, 8.0], [8.287, 7.394, 8.243], [9.552, 9.685, 14.413], [6.299, 2.237, 5.61], [8.869, 8.301, 5.223], [3.339, 8.935, 10.754], [10.222, 1.77, 7.531], [3.088, 6.875, 15.18], [8.038, 2.062, 11.539], [8.074, 5.874, 13.284], [7.6, 8.695, 7.51], [9.126, 0.616, 9.609], [2.43, 9.941, 7.134], [9.731, 6.833, 10.74], [5.84, 2.59, 12.633], [9.868, 3.262, 16.32], [6.236, 5.774, 19.639], [6.181, 9.323, 23.382], [6.196, 4.803, 17.817], [9.856, 8.191, 19.131], [2.683, 9.326, 23.384], [2.644, 3.798, 16.182], [9.627, 5.725, 19.747], [7.513, 7.165, 15.652], [7.892, 8.325, 17.388], [4.427, 6.92, 21.379], [8.111, 5.875, 17.604], [1.5, 7.998, 17.254], [4.426, 2.922, 22.956], [9.679, 6.884, 23.34], [0.929, 9.645, 21.57], [2.679, 4.071, 23.393], [4.302, 8.466, 17.767], [6.177, 1.629, 23.326], [4.418, 0.434, 17.729], [2.68, 10.76, 21.85], [0.922, 1.674, 21.37], [6.181, 10.76, 21.853], [4.425, 1.67, 21.37], [0.917, 5.362, 17.878], [9.68, 10.764, 21.856], [9.681, 9.328, 23.388], [7.596, 3.284, 18.002], [4.43, 9.643, 21.564], [7.93, 1.673, 21.374], [4.431, 8.176, 22.96], [0.867, 1.603, 19.296], [8.006, 1.646, 19.178], [0.927, 2.922, 22.96], [2.835, 4.467, 17.966], [6.174, 4.071, 23.383], [0.935, 6.958, 19.239], [8.078, 7.218, 19.209], [9.583, 4.418, 17.846], [7.932, 8.176, 22.961], [2.55, 8.276, 19.526], [6.178, 5.511, 21.859], [2.678, 5.512, 21.866], [4.388, 7.162, 19.284], [5.893, 8.464, 15.805], [0.93, 8.178, 22.965], [9.677, 1.632, 23.331], [9.863, 2.914, 19.154], [2.435, 2.851, 19.09], [2.683, 0.416, 19.729], [9.679, 5.514, 21.867], [7.933, 6.922, 21.378], [2.744, 9.674, 18.023], [9.624, 0.444, 19.665], [6.177, 0.898, 19.733], [7.93, 4.396, 21.573], [7.933, 9.645, 21.568], [2.716, 5.744, 19.764], [2.68, 6.883, 23.336], [4.334, 5.834, 17.751], [2.675, 1.629, 23.321], [0.928, 4.398, 21.578], [6.182, 6.88, 23.331], [6.106, 9.434, 17.525], [5.373, 2.155, 15.096], [4.425, 4.393, 21.568], [7.928, 2.925, 22.96], [9.677, 4.073, 23.392], [4.337, 1.719, 19.227], [4.817, 3.374, 18.28], [0.925, 6.925, 21.382], [2.866, 2.289, 13.853], [1.698, 8.262, 13.508], [4.957, 8.08, 13.799], [1.154, 2.078, 15.623], [4.678, 10.401, 13.568], [6.252, 8.332, 19.292], [4.259, 4.823, 14.89], [2.811, 9.676, 15.696], [8.189, 8.913, 14.623], [7.981, 2.093, 15.754], [7.666, 0.538, 17.524], [4.555, 1.644, 13.6], [4.612, 5.554, 12.74], [9.629, 0.652, 15.091], [1.906, 8.196, 15.412], [1.949, 2.815, 11.744], [8.854, 5.922, 14.698], [1.142, 0.555, 17.582], [6.211, 5.421, 15.935], [9.674, 9.725, 17.422]]}, "run_times": ["melt and quench of 2 cells with the learned potential PET-MAD, 64 runs (164 atoms): 2,000 to 4,723 s each on 4 vCPUs (AMD EPYC, Intel Xeon).", "r²SCAN relaxation, 128 runs (164 atoms): 108 to 701 s each on 16 vCPUs (AMD EPYC, Intel Xeon).", "HSE06 single point, 4 runs (164 atoms): 412 to 460 s each on 16 vCPUs (AMD EPYC)."]}